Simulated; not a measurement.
{"formula": "KYMo2O8", "space_group": "Pbcn", "property": "elastic stiffness", "method": {"name": "r²SCAN, from the stresses under strains of about 1% with the atoms relaxed, at 0 K", "program": "dft", "known_error": "In our tests of r²SCAN on semiconductors and insulators without moments, the bulk modulus was typically 6% from the measured one (167 crystals), and the shear modulus 4%, mostly too high (57)."}, "notes": ["The constants are the independent ones, in Voigt's notation, with x along a and y in the plane of a and b.", "The first three moduli are a polycrystal's, as Hill's means of Reuss's and Voigt's bounds, and they give the sound speeds and the Debye temperature. The hydrostatic bulk modulus is a single crystal's, in the limit of zero pressure. The minimum conductivity is Cahill's estimate of what vibrations alone would carry in the same solid fully disordered, at high temperature, and isn't the crystal's.", "An elastically stable crystal can still have unstable vibrations.", "The remaining notes are on the crystal's structure and ground state.", "In a wide-gap oxide of Ti, V, Nb, Ta, Mo or W, the gap in r²SCAN is typically 0 to 15% below the measured edge of absorption, by our tests."], "values": {"bulk_modulus_GPa": 34.9, "shear_modulus_GPa": 18.4, "young_modulus_GPa": 46.8, "poisson_ratio": 0.28, "elastically_stable": true, "elastic_constants_GPa": {"C11": 106, "C12": 20.8, "C13": 28.5, "C22": 32.4, "C23": 23.7, "C33": 71.7, "C44": 17.4, "C55": 26.1, "C66": 12.0}, "density_g_per_cm3": 4.0, "hydrostatic_bulk_modulus_GPa": 30.2, "bulk_modulus_bounds_GPa": [30.2, 39.6], "shear_modulus_bounds_GPa": [16.5, 20.2], "universal_anisotropy_index": 1.5, "bulk_over_shear_modulus": 1.9, "young_moduli_along_x_y_z_GPa": [89.4, 23.2, 52.5], "linear_compressibilities_along_x_y_z_per_TPa": [3.27, 25.7, 4.14], "longitudinal_sound_speed_km_per_s": 3.85, "transverse_sound_speed_km_per_s": 2.14, "mean_sound_speed_km_per_s": 2.39, "debye_temperature_K": 285, "minimum_lattice_thermal_conductivity_W_per_m_K": 0.73}, "measured": ["Measured: density 4.1 g/cm³ (orthorhombic, directly measured)."], "structure": {"cell": {"a": 5.073, "b": 18.434, "c": 7.953}, "sites": [["K", "4c", 0, 0.2267, 0.25], ["Y", "4c", 0, 0.9953, 0.25], ["Mo", "8d", 0.0209, 0.3989, 0.5118], ["O", "8d", 0.1066, 0.3124, 0.9816], ["O", "8d", 0.2311, 0.4017, 0.3348], ["O", "8d", 0.2408, 0.4069, 0.6865], ["O", "8d", 0.2502, 0.0349, 0.5033]], "relaxed_in": "r²SCAN", "starting_structure": "a calculated one from the Materials Project"}, "ground_state": {"method": "r²SCAN", "program": "dft", "energy_above_hull_meV_per_atom": 0, "magnetic_order": "none"}, "run_times": {"this_property": ["r²SCAN relaxation in a fixed cell for the elastic constants, 7 runs (48 atoms, 24 k-points): from 20 s (3 steps) to 90 s (6 steps) on 16 vCPUs (Intel Xeon), summing to 6.0 min."]}}